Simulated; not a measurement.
{"formula": "BaTa2O6", "space_group": "P-31m", "property": "a calculation that gave no result", "of": {"calculation": "band gap's change with temperature"}, "method": {"name": "the non-adiabatic theory of Allen, Heine and Cardona, with r²SCAN's electrons and harmonic phonons from displaced atoms in a supercell", "program": "VASP 6.6.1, and our DFT code for the ground state and the response to a field"}, "notes": ["The remaining notes are on the crystal's structure and ground state.", "In a wide-gap oxide of Ti, V, Nb, Ta, Mo or W, the gap in r²SCAN is typically 0 to 15% below the measured edge of absorption, by our tests."], "structure": {"cell": {"a": 5.351, "c": 5.679}, "sites": [["Ba", "1a", 0, 0, 0], ["Ta", "2d", "1/3", "2/3", 0.5], ["O", "6k", 0.3953, 0, 0.303]], "relaxed_in": "r²SCAN", "starting_structure": "a calculated one from the Alexandria database"}, "ground_state": {"method": "r²SCAN", "program": "our DFT code", "energy_above_hull_meV_per_atom": 17, "magnetic_order": "none"}, "notes_on_the_results": {"notes": ["In r²SCAN it has an imaginary phonon, of 4i meV, away from Γ, so there are no harmonic vibrations to average over. So soft a mode depends on the functional and the meshes, and needn't mean that the crystal distorts. That phonon's wave vector is (0.5, 0, 0.333), in the reciprocal axes of the cell that is given. In a first supercell, of 54 atoms, a phonon branch came out imaginary or nearly so between the calculated wave vectors, so the run was repeated in one of 108 atoms, whose result this is. In the first supercell the gap's shifts at a fixed lattice, at 0 and 300 K, were −787 and −1175 meV, with a slope of −2.023 meV/K, and may be far off.", "The remaining notes are on the crystal's structure and ground state.", "The crystal lies 17 meV per atom above another structure of this formula, one built by analogy with a form of BaNb₂O₆, in space group Pbam."]}, "run_times": {"this_calculation": ["Our DFT code, r²SCAN single point, 5 runs (9 atoms): from 6 s (81 k-points) to 9 s (7×7×7 k-mesh) on 4 vCPUs (AMD EPYC), summing to 39 s.", "Our DFT code, r²SCAN DFPT permittivity and Born charges with their ground state (9 atoms, 81 k-points, further k-points of its own for the field's response): 15 s on 4 vCPUs (AMD EPYC).", "The learned potential PET-OMAD, relaxation, and quasi-harmonic phonons in supercells (9-atom unit cell): 2.0 min on 4 vCPUs (AMD EPYC).", "Our DFT code, r²SCAN single point with band energies, 4 runs (9 atoms, 81 k-points, bands at 39 k-points): 7 to 8 s each on 4 vCPUs (AMD EPYC), summing to 31 s.", "The learned potential PET-MAD, relaxation, and quasi-harmonic phonons in supercells (9-atom unit cell): 2.5 min on 4 vCPUs (AMD EPYC)."]}}